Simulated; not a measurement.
{"material": "amorphous As₃₁Ge₇Se₆₂", "nominal_atomic_percent": {"As": 31.0, "Ge": 7.0, "Se": 62.0}, "how_its_cells_were_made": "A learned potential (a NEP) cooled 6 melts of about 100 atoms (starting temperature 1200 K) at 0.7 K/ps, under 0.3 GPa, and another, PET-MAD, annealed them. VASP, in r²SCAN+rVV10 without spin, then relaxed each glass's atoms and volume at 0 K. The melts were cooled under a load, which was chosen to bring six trial glasses near their measured densities. So fast a quench leaves more disorder than a real glass has, and the composition may really crystallise or unmix.", "cell": "Number 3 of 6. One cell's values scatter about the glass's.", "atoms_in_the_cell": {"As": 30, "Ge": 7, "Se": 60}, "structure": {"method": "A learned potential's quench, last relaxed in r²SCAN+rVV10 by our DFT code.", "cubic_cell_side_angstrom": 14.404, "positions_angstrom": {"As": [[0.45, 7.23, 5.58], [3.15, 1.63, 2.81], [13.97, 5.64, 0.75], [9.86, 10.94, 12.01], [9.42, 2.16, 6.45], [2.02, 7.32, 9.34], [6.36, 12.45, 12.32], [2.92, 5.07, 6.78], [9.98, 2.84, 14.29], [10.03, 4.62, 11.14], [8.96, 6.67, 2.53], [7.61, 12.48, 7.39], [11.33, 14.21, 1.78], [14.17, 9.35, 14.04], [5.88, 1.71, 0.77], [13.3, 11.79, 8.82], [13.34, 5.89, 10.36], [3.7, 11.62, 1.94], [9.89, 9.21, 6.27], [5.59, 4.33, 8.75], [2.75, 12.78, 12.7], [9.35, 0.26, 11.37], [2.31, 4.16, 0.41], [11.06, 11.97, 7.8], [3.23, 9.11, 6.64], [7.87, 7.81, 12.83], [11.56, 10.95, 5.6], [10.04, 12.75, 4.83], [0.5, 0.67, 8.09], [0.27, 12.59, 1.43]], "Ge": [[5.37, 8.93, 2.66], [13.72, 12.37, 12.09], [11.67, 7.2, 4.18], [11.93, 3.19, 8.47], [4.05, 5.26, 11.46], [3.01, 1.37, 6.19], [8.5, 1.95, 2.98]], "Se": [[8.93, 9.75, 13.85], [10.8, 1.52, 3.4], [13.34, 10.61, 1.54], [7.04, 8.67, 10.71], [11.75, 2.97, 10.86], [8.23, 3.7, 1.33], [13.4, 13.89, 3.01], [10.55, 5.03, 13.48], [2.85, 10.86, 14.18], [7.25, 0.16, 2.08], [6.34, 5.52, 10.8], [12.67, 7.5, 14.22], [13.72, 4.73, 8.25], [10.13, 8.73, 3.19], [4.87, 6.3, 7.55], [7.34, 6.31, 4.36], [1.82, 6.47, 1.01], [9.99, 12.34, 2.46], [5.05, 3.14, 2.54], [12.17, 1.16, 7.42], [4.36, 4.24, 13.55], [3.09, 0.32, 8.25], [3.77, 0.43, 0.82], [3.49, 3.65, 9.8], [12.61, 10.3, 12.38], [5.6, 8.08, 13.6], [7.05, 14.12, 10.74], [0.05, 12.93, 7.05], [2.99, 9.48, 9.03], [10.1, 9.91, 8.62], [0.37, 4.12, 13.37], [13.94, 13.88, 13.87], [9.55, 13.02, 13.19], [8.36, 2.02, 12.69], [2.58, 7.09, 11.67], [7.56, 11.0, 10.72], [4.27, 11.23, 6.13], [0.98, 9.58, 5.96], [9.93, 4.21, 7.6], [10.76, 5.23, 3.23], [7.91, 11.66, 5.15], [5.63, 6.99, 1.27], [3.07, 9.48, 2.94], [0.72, 1.91, 6.04], [13.87, 7.56, 3.41], [3.81, 14.39, 4.42], [11.61, 7.47, 6.52], [2.49, 6.23, 4.69], [12.6, 13.54, 10.37], [4.4, 12.24, 11.0], [4.34, 3.34, 5.86], [6.47, 0.14, 6.9], [14.15, 8.07, 9.68], [11.03, 6.62, 10.22], [1.35, 11.6, 11.17], [6.57, 8.51, 4.66], [7.82, 1.56, 8.17], [5.79, 11.02, 7.97], [7.71, 3.03, 4.92], [6.05, 11.03, 1.8]]}}, "density": {"method": "The volume that VASP's r²SCAN+rVV10 gave after the learned potential's quench.", "known_error": "It was about 4% under the measured density in 32 chalcogenide glasses and films.", "g_per_cm3": 4.16}, "thermal_conductivity": {"method": "Calculated by the harmonic theory of Allen and Feldman, in r²SCAN+rVV10 without spin, by our plane-wave PAW DFT code. That relaxed the cell's atoms again at its volume, to 0.003 eV/Å, and found its force constants by perturbation theory, at 300 eV and Γ. They were interpolated to 4×4×4 wavevectors, with the long-ranged forces of the Born charges. A mode's diffusivity sums its couplings to the others by the heat flux, and we gave that sum's delta function a Gaussian's standard deviation of 0.39 meV, which is four spacings of the lower half of the modes. The modes have Bose–Einstein statistics, and the structure is frozen at every temperature. Anharmonicity, the long free paths of sound waves, any electrons' heat and a film's interfaces are left out.", "known_error": "It usually reads low, and it failed its check on changes. For about 35 chalcogenide glasses and films at room temperature, it gave a median of about 0.75 of the measured value, and 0.6 to 1.15 for eight in ten. Most bulk selenides read about 0.7, as did Ge₂Sb₂Te₅, the best-measured film, while one laboratory's films and two Te-rich glasses mostly read high. It followed the changes among bulk Ge–Ga–Se glasses, but among like tellurides it did worse than assuming none. Other temperatures are unchecked, and many such glasses soften or crystallise below 600 K.", "at_300_k_w_per_m_k": 0.14, "along_x_y_and_z_at_300_k_w_per_m_k": [0.157, 0.118, 0.145], "by_temperature_w_per_m_k": {"100 K": 0.125, "150 K": 0.133, "200 K": 0.137, "250 K": 0.139, "300 K": 0.14, "400 K": 0.141, "500 K": 0.142, "600 K": 0.142}}, "dielectric_response": {"method": "Perturbation theory in r²SCAN+rVV10 by our DFT code, on one shifted k-point, with the ions' part from the harmonic modes at Γ. One soft mode can dominate that part in a cell.", "known_error": "These weren't checked against measurements, and defect levels in a quenched cell's gap can inflate them. In 99 chalcogenide cells the electronic constant was a median 6% above that of a method in VASP, and the static one 9%. In this cell, the program warned that the k-points may be too few for this response.", "electronic_dielectric_constant": 7.08, "static_dielectric_constant": 10.6, "mean_born_charges_e": {"As": 1.64, "Ge": 2.41, "Se": -1.1}}, "run_times": ["r²SCAN+rVV10 relaxation, perturbation theory with a field and Allen–Feldman sums in our DFT code (97 atoms): 1,030 s on 16 vCPUs (AMD EPYC)."]}